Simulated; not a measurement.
{"formula": "Ba4ZnGa", "space_group": "P4/mmm", "property": "magnetic moments under pressure", "method": {"name": "r²SCAN+rVV10, from cells of slightly less and more volume with the shape and atoms relaxed, at 0 K", "program": "dft", "known_error": "In our tests of r²SCAN on three strongly magnetic metals, the net moment's fall with pressure was within 12% of the measured one in two of them, but three times too small in YFe₂, and in 29 crystals whose d ln m/d ln V was 1 or more, another meta-GGA found no magnetic order in half, and typically differed by a factor of two in the rest."}, "notes": ["Its molecules, chains or layers are only weakly bound to one another, so the modulus, and any slope per GPa, is rough."], "caution": "The crystal's structure or ground state is in some doubt; see the notes after the results.", "values": {"log_moment_slope_with_log_volume": 1.62, "hydrostatic_bulk_modulus_GPa": 15.5}, "structure": {"cell": {"a": 4.111, "c": 15.169}, "sites": [["Ba", "2g", 0, 0, 0.3765], ["Ba", "2h", 0.5, 0.5, 0.125], ["Zn", "1a", 0, 0, 0], ["Ga", "1d", 0.5, 0.5, 0.5]], "relaxed_in": "r²SCAN+rVV10", "starting_structure": "a calculated one from the Alexandria database"}, "ground_state": {"method": "r²SCAN+rVV10", "program": "dft", "energy_above_hull_meV_per_atom": 6, "magnetic_order": "ferromagnetic", "kind_of_order_is_decided_in_this_method": false}, "notes_on_the_results": {"notes": ["With 2% less and more volume (steps of 0.02 in ln V), and the shape and atoms relaxed, in the same magnetic order, the pressure changes by +0.32 and −0.30 GPa, which is a bulk modulus of 15.5 GPa. Each 1% of volume changes a by 0.24% and c by 0.51%.", "The integral of the spin density's size, which is 0.15 μB per atom, changes by −3.38% when squeezed and by +3.12% when stretched, so d ln m/d ln V is 1.62. The net moment changes by +0.003 and −0.003 μB per formula unit.", "The remaining notes are on the crystal's structure and ground state.", "The magnetic order is undecided, since the lowest states are too close to rank with confidence. DFT often gives a metal weak moments that the real one lacks, so this one's may not be real."]}, "run_times": {"this_property": ["r²SCAN+rVV10 relaxation in a fixed cell, 5 runs (6 atoms, 392 k-points, spin-polarised): from 23 s (1 step) to 37 s (3 steps) on 16 vCPUs (AMD EPYC), summing to 2.4 min."]}}